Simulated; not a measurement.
{"material": "amorphous In₄₀Sn₃₄Si₂₆ oxide", "nominal_atomic_percent": {"In": 14.29, "O": 64.29, "Si": 9.29, "Sn": 12.14}, "how_its_cells_were_made": "The learned potential PET-MAD-S 1.6 cooled 6 melts of about 98 atoms (starting temperature 3600 to 4200 K) at 79 to 93 K/ps, with its pressure corrected to DFT's, to 45% of their starting temperature, and then to 300 K in a few ps. VASP, in r²SCAN+rVV10 without spin, then relaxed each glass's atoms and volume at 0 K. Springs kept the hot anions from pairing. So fast a quench leaves more disorder than a real glass has, and the composition may really crystallise or unmix.", "cells": 6, "density": {"method": "The volume that VASP's r²SCAN+rVV10 gave after the learned potential's quench.", "known_error": "It was 4% from the measured density (root mean square) in 45 oxide glasses and dense films.", "g_per_cm3": 5.63}, "thermal_conductivity": {"method": "Calculated by the harmonic theory of Allen and Feldman, in r²SCAN+rVV10 without spin, by our plane-wave PAW DFT code. That relaxed each cell's atoms again at its volume, to 0.003 eV/Å, and found its force constants by perturbation theory, at 500 eV and Γ. They were interpolated to 4×4×4 wavevectors, with the long-ranged forces of the Born charges. A mode's diffusivity sums its couplings to the others by the heat flux, and we gave that sum's delta function a Gaussian's standard deviation of 1.2 meV, which is four spacings of the lower half of the modes. The modes have Bose–Einstein statistics, and the structure is frozen at every temperature. Anharmonicity, the long free paths of sound waves, any electrons' heat and a film's interfaces are left out.", "known_error": "It usually reads low, and it failed its check on films. For about 55 bulk oxide glasses at room temperature, it gave a median 0.8 of the measured value, and 0.65 to 1.1 for eight in ten. About a quarter of those were measured as diffusivities, which we multiplied by our own heat capacities. For 19 oxide and nitride films the median was 0.8 too, but that range was 0.5 to 1.6, and it predicted the changes between one laboratory's films no better than assuming none. In–Zn and In–Ga–Zn oxides read 0.45 to 0.75, and no oxide of Hf or Zr could be checked. Other temperatures are nearly unchecked, and the cold values can be much lower still, as Si₃N₄'s was at 100 K.", "numerical_tests": "In tests on three to fourteen oxide cells each, other k-points, a higher cutoff or HSE06 moved the value at 300 K by under 2%. Twice the atoms moved Al₂O₃'s by 2%, and SiO₂'s by −1 ± 8%. VASP's force constants, with our own sum, agreed within 3% in two cells.", "cautions": ["Some of these results are doubtful; see the notes after them."], "at_300_k_w_per_m_k": 0.676, "its_standard_error_over_the_cells": 0.02, "by_cell_at_300_k_w_per_m_k": {"1": 0.639, "2": 0.71, "3": 0.699, "4": 0.731, "5": 0.647, "6": 0.633}, "thermal_diffusivity_at_300_k_mm2_per_s": 0.292, "by_temperature_w_per_m_k": {"100 K": 0.39, "150 K": 0.507, "200 K": 0.585, "250 K": 0.638, "300 K": 0.676, "400 K": 0.724, "500 K": 0.751, "600 K": 0.767}, "notes_on_the_results": {"cautions": ["In cell 2, some interpolated modes away from Γ are imaginary, and are left out."]}}, "minimum_thermal_conductivity": {"method": "Cahill and Pohl's formula, for comparison, with the speeds of sound from Voigt's averages of VASP's r²SCAN+rVV10 elastic constants. For those a learned potential proposed how the ions follow a strain.", "known_error": "For about 75 oxides and nitrides, the value at 300 K was a median 1.0 times the measured one, and 0.7 to 1.6 for eight in ten. Such cells' Young's moduli average about a fifth under the measured ones, so the speeds are probably a tenth low.", "longitudinal_and_transverse_speeds_km_per_s": [5.21, 2.66], "at_300_k_w_per_m_k": 0.95, "at_high_temperature_w_per_m_k": 1.1}, "thermodynamics": {"method": "Our harmonic sums over the same r²SCAN+rVV10 modes of our DFT code, at constant volume.", "known_error": "They weren't checked against measurements. They leave out anharmonicity, expansion, the glass transition and the configurational entropy.", "heat_capacity_j_per_g_k": {"100 K": 0.174, "150 K": 0.257, "200 K": 0.322, "250 K": 0.373, "300 K": 0.411, "400 K": 0.464, "500 K": 0.495, "600 K": 0.515}, "vibrational_entropy_at_300_k_j_per_k_and_mole_of_atoms": 19.1, "zero_point_energy_mev_per_atom": 75.5}, "vibrations": {"method": "Our sums over the same harmonic r²SCAN+rVV10 modes and Allen–Feldman diffusivities of our DFT code, with the cells pooled. A participation ratio is 1 where all atoms share a mode's energy equally.", "known_error": "They weren't checked against measurements. In four cells of various glasses, VASP's wavenumbers agreed within about 5 cm⁻¹ (root mean square). So small a cell describes the lowest band poorly, and overstates a localised mode's participation ratio.", "columns": ["per cent of the modes", "their mean diffusivity in mm²/s", "per cent of the conductivity at 300 K", "their mean participation ratio at Γ", "per cent of the infrared intensity at Γ, by the Born charges of every cell"], "by_wavenumber_per_cm": {"0 to 100": [9.1, 0.571, 24.4, 0.24, 1.1], "100 to 200": [18.7, 0.394, 33.6, 0.34, 5.4], "200 to 300": [15.9, 0.254, 17.2, 0.37, 10.4], "300 to 400": [11.6, 0.189, 8.3, 0.29, 10.7], "400 to 500": [11.5, 0.185, 6.9, 0.27, 14.2], "500 to 600": [11.2, 0.193, 6.0, 0.25, 14.7], "600 to 700": [7.6, 0.136, 2.4, 0.14, 9.0], "700 to 800": [3.1, 0.054, 0.3, 0.06, 3.3], "800 to 900": [3.8, 0.058, 0.3, 0.06, 9.9], "900 to 1000": [4.8, 0.106, 0.5, 0.09, 12.8], "1000 to 1100": [2.3, 0.079, 0.1, 0.05, 6.8], "1100 to 1200": [0.3, 0.05, 0.0, 0.02, 1.2], "1200 to 1300": [0.1, 0.019, 0.0, 0.02, 0.5]}}, "dielectric_response": {"method": "Perturbation theory in r²SCAN+rVV10 by our DFT code, on a shifted 2×2×2 mesh, with the ions' part from the harmonic modes at Γ. One soft mode can dominate that part in a cell, so these are medians over every cell.", "known_error": "These weren't themselves checked against measurements. In 356 oxide cells both constants were a median 2% above those of a method in VASP, whose static constant erred by about 25% against measured oxides. That one was 1.6 to 1.8 times too high for five of nine films with much La or Zr, and only 0.4 to 0.6 of the four highest measured constants, those of Nb₂O₅, SrTa₂O₆, LaLuO₃ and a bismuth borate.", "electronic_dielectric_constant": 3.73, "static_dielectric_constant": 11.9, "mean_born_charges_e": {"In": 3.31, "O": -1.97, "Si": 3.33, "Sn": 4.0}}, "run_times": ["r²SCAN+rVV10 relaxation, perturbation theory with a field and Allen–Feldman sums in our DFT code, 6 runs (98 to 101 atoms): 498 to 717 s each on 16 vCPUs (AMD EPYC)."]}